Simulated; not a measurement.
{"formula": "ErCuS2", "space_group": "Pnma", "property": "elastic stiffness", "method": {"name": "r²SCAN, from the stresses under strains of about 1% with the atoms relaxed, at 0 K", "program": "our DFT code", "known_error": "In our tests of r²SCAN on semiconductors and insulators without moments, the bulk modulus was typically 6% from the measured one (167 crystals), and the shear modulus 4%, mostly too high (57)."}, "notes": ["The constants are the independent ones, in Voigt's notation, with x along a and y in the plane of a and b.", "The first three moduli are a polycrystal's, as Hill's means of Reuss's and Voigt's bounds, and they give the sound speeds and the Debye temperature. The hydrostatic bulk modulus is a single crystal's, in the limit of zero pressure. The minimum conductivity is Cahill's estimate of what vibrations alone would carry in the same solid fully disordered, at high temperature, and isn't the crystal's.", "An elastically stable crystal can still have unstable vibrations.", "With 4f held in the core, any softening from those electrons' order or their response to a strain is left out. In our tests on 19 such crystals of trivalent lanthanides, eight of them elements, the bulk modulus was typically 4% from the measured one.", "The remaining notes are on the crystal's structure and ground state.", "Er is calculated as trivalent, with its 4f electrons held in the core, so their moment and levels are left out. Its PAW file is pslibrary's, regenerated with an added f projector that was set by agreement with VASP.", "r²SCAN puts Cu's and Ag's filled d levels too high, so such a compound's gap is typically 0.6 to 1.1 eV too narrow, and can close."], "values": {"bulk_modulus_GPa": 80.6, "shear_modulus_GPa": 35.1, "young_modulus_GPa": 91.9, "poisson_ratio": 0.31, "elastically_stable": true, "elastic_constants_GPa": {"C11": 118, "C12": 49.0, "C13": 63.5, "C22": 141, "C23": 51.2, "C33": 142, "C44": 27.0, "C55": 46.1, "C66": 28.1}, "density_g_per_cm3": 6.07, "hydrostatic_bulk_modulus_GPa": 80.3, "bulk_modulus_bounds_GPa": [80.3, 80.9], "shear_modulus_bounds_GPa": [34.1, 36.1], "universal_anisotropy_index": 0.3, "bulk_over_shear_modulus": 2.3, "young_moduli_along_x_y_z_GPa": [83.7, 115, 103], "linear_compressibilities_along_x_y_z_per_TPa": [4.98, 4.15, 3.31], "longitudinal_sound_speed_km_per_s": 4.58, "transverse_sound_speed_km_per_s": 2.4, "mean_sound_speed_km_per_s": 2.69, "debye_temperature_K": 294, "minimum_lattice_thermal_conductivity_W_per_m_K": 0.7}, "measured": ["Measured on CuErS2 (orthorhombic CuErS2 type, P212121): density 6 g/cm³ (X-ray density)."], "structure": {"cell": {"a": 13.279, "b": 3.911, "c": 6.214}, "sites": [["Er", "4c", 0.1341, 0.25, 0.0003], ["Cu", "4c", 0.4556, 0.25, 0.1216], ["S", "4c", 0.2956, 0.25, 0.2594], ["S", "4c", 0.4604, 0.25, 0.744]], "relaxed_in": "r²SCAN", "starting_structure": "a calculated one from the Materials Project"}, "ground_state": {"method": "r²SCAN", "program": "our DFT code", "energy_above_hull_meV_per_atom": 0, "magnetic_order_without_4f_moments": "none"}, "notes_on_the_results": {"notes": ["The remaining notes are on the crystal's structure and ground state.", "The crystal's relaxation began in space group P2_12_12_1 with 16 atoms in the primitive cell, and ended within 0.03 Å of the higher symmetry of space group Pnma."]}, "run_times": {"this_property": ["Our DFT code, r²SCAN relaxation in a fixed cell for the elastic constants, 7 runs (16 atoms, 64 k-points): from 7 s (1 step) to 22 s (5 steps) on 16 vCPUs, summing to 2.2 min."]}}